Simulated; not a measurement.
{"formula": "SrNiSn3", "space_group": "Pmn2_1", "property": "plasma frequency and Fermi velocity", "method": {"name": "r²SCAN", "program": "The DFT code and BoltzTraP2 26.3.1", "known_error": "In our tests on 28 metals, its plasma frequencies missed the measured ones by 13% in the median and were mostly too high, most of all in the magnets Fe and FeSn, at 1.7 and 2.6 times the measured."}, "notes": ["BoltzTraP2 interpolated the bands from 6734 irreducible k-points. The sums over the Fermi surface are at 300 K, without spin–orbit coupling. The plasma frequency is Drude's, unscreened. All electrons are taken to have one mean free path λ, which isn't calculated. Correlations that make electrons heavier are left out."], "caution": "The crystal's structure or ground state is in some doubt; see the notes after the results.", "structure": {"cell": {"a": 6.66, "b": 6.068, "c": 6.129}, "sites": [["Sr", "2a", 0, 0.145, 0], ["Ni", "2a", 0, 0.5974, 0.2504], ["Sn", "2a", 0, 0.8853, 0.538], ["Sn", "4b", 0.243, 0.3403, 0.4523]], "relaxed_in": "r²SCAN", "starting_structure": "a calculated one from the Alexandria database"}, "values": {"plasma_frequency_eV": 2.97, "rms_fermi_velocity_1e5_m_per_s": 4.87, "resistivity_times_mean_free_path_1e-16_ohm_m2": 29.5, "lowest_plasma_frequency_eV": 2.55, "highest_plasma_frequency_eV": 3.42, "resistivity_times_mean_free_path_along_best_axis_1e-16_ohm_m2": 22.8, "resistivity_times_mean_free_path_along_worst_axis_1e-16_ohm_m2": 38.3}, "ground_state": {"method": "r²SCAN", "program": "dft", "energy_above_hull_meV_per_atom": 46, "magnetic_order": "none"}, "notes_on_the_results": {"notes": ["The plasma frequency is 3.42 eV along a, 2.87 along b and 2.55 along c, with a root mean square of 2.97. On their own k-mesh, these sums have 0.35 states per eV and atom at the Fermi level.", "The resistivity times λ is 22.8 × 10⁻¹⁶ Ω m² along a, 31.5 along b and 38.3 along c, with a harmonic mean of 29.5.", "The remaining notes are on the crystal's structure and ground state.", "Another structure of this formula, a measured one (COD 1523462) in space group I4mm, lies 39 meV per atom below the crystal."]}, "run_times": {"this_property": ["r²SCAN single point with band energies, 15 runs (10 atoms, 200 k-points): from 8 s (bands at 63 k-points) to 83 s (bands at 1,683 k-points) on 16 vCPUs, summing to 10 min.", "BoltzTraP2, band interpolation and Boltzmann transport, 5 runs (10 atoms, 8 bands): from 5 s (63 irreducible k-points) to 38 s (2,530 irreducible k-points) on 4 vCPUs (AMD EPYC), summing to 68 s.", "BoltzTraP2, band interpolation and Boltzmann transport (10 atoms, 8 bands, 6,734 irreducible k-points): 2.2 min on 32 vCPUs (Intel Xeon).", "Together these used 3.9 vCPU-hours."]}}